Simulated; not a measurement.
{"series": "one dangling bond's passivants (at H192, a dangling bond on O, backed by two Hf) in a stack of amorphous HfO₂ on monolayer MoS₂, by the passivant", "what_changes": "the passivant", "about": "These values are gathered from the members' own records, and the series may have further members that aren't given here. A pair of members is compared in the methods that have both. The methods disagree on it if two put it in opposite orders, each by more than any stated margin, and it's otherwise too close to tell if one is within that margin. Signs are counted likewise. A percentage is null where the mean size is within the margin. Agreement between methods doesn't show that they're right.", "quantities": [{"quantity": "the energy that passivation takes up, in eV, with atoms exchanged with their elements and the Fermi level at mid-gap in monolayer MoS₂", "methods_and_checks": ["Plane-wave PAW DFT, with waves that fade out about a cutoff of 510 eV and end at 561, the one k-point (¼, ¼, ¼) and 0.01 eV of Gaussian smearing. The meta-GGA r²SCAN and the screened hybrid HSE06 each relaxed all the atoms, at a fixed lattice. In this stack r²SCAN has rVV10 and HSE06 has D3(BJ), and the others have no dispersion. In the model that corrects for periodic images, the sheet has its bulk crystal's permittivities over one layer's spacing, and a further 0.6 Å of vacuum, with smoothed edges, parts it from the insulator on each side. That width was fitted to the far atoms' potentials in 58 charged states of such stacks with glasses, and in five with h-BN. The learned potential PET-MAD proposed the forms. Each defect is in its lowest held charge, and a group such as OH is whole unless a note says otherwise. A layer's band edges are calculated apart, in the same functional on a k-mesh, and lined up by the potential at its inner atoms. They are the bulk material's, and lack a thin layer's confinement, though a monolayer's are those of the lone sheet. A crystal's have r²SCAN's shift from spin–orbit coupling, which nothing else has, and a glass's lie in the tails of its bands. Against 10 measured activation energies of H₂'s reaction with dangling bonds and of the H's loss, with zero-point terms, HSE06 was 0.35 eV off on average (16% of their size). That missed our marks, but beat predicting no change between like cases. The others' mean misses were: HISS 0.36 eV (17%), r²SCAN 0.39 eV (18%). At the Si and Ge of a channel, its barriers counted from H₂ in the gas were on average 0.33 eV too low (21%), and its energies to free an H atom 0.48 eV too high (18%). Some of the measured barriers count from H₂ dissolved in the oxide, which could move that first error by 0.1 eV (6%) either way. Those are all in Si, SiGe, SiC or SiO₂, and no other material's, passivant's or step's energy was checked. r²SCAN's anharmonic X–H stretches were on average 2.6% from 12 measured ones, some of them on free surfaces. That failed our check, as it did no better between like cases than predicting no change. Against 10 measured levels of dangling bonds at Si and SiC under SiO₂, HSE06 was 0.58 eV off on average (28% of the gap). That failed our check, as it did no better between like cases than predicting no change. On Si its +1/0 levels were on average 0.31 eV too low (28%), and its 0/−1 levels 0.13 eV too high (12%). On SiC those of a C adatom over a second-layer C, which may not be the measured centre, were 2.01 eV too high (62%). Against 46 measured levels of main-group defects in bulk crystals, placed in the middle of such stacks' channels, HSE06 gave a value for 43, and was 0.13 eV off on average (7% of the gap). That missed our marks, but beat predicting no change between like cases. Against 24 measured levels of transition metals placed likewise, HSE06 was 0.18 eV off on average (13% of the gap). That passed our check. Against 9 measured levels in insulators, which are less surely assigned, HSE06 gave a value for 7, and was 0.54 eV off on average (8% of the insulator's calculated gap), mostly too low. That missed our marks, but beat predicting no change between like cases. Against 36 measured valence offsets at insulators, HSE06 was 0.73 eV off on average (36% of their size), mostly too low. That missed our marks, but beat predicting no change between like cases. HSE06's isotropic hyperfine couplings were a median of 22% from 9 measured ones. That missed our marks, but beat predicting no change between like cases."], "members": [{"member": "Cl in place of the O", "note": "At mid-gap HSE06 has the charge −1 when bare, and 0 with the passivant.", "HSE06": -0.54, "HISS": -0.27, "r²SCAN": -0.12}, {"member": "F in place of the O", "note": "At mid-gap HSE06 has the charge −1 when bare, and 0 with the passivant.", "HSE06": -2.94, "HISS": -3.23, "r²SCAN": -2.76}, {"member": "H", "note": "At mid-gap HSE06 has the charge −1 when bare, and 0 with the passivant.", "HSE06": -2.25, "HISS": -2.38, "r²SCAN": -1.93}], "agreement": {"margin": 0.05, "all methods": {"on_each_member's_sign": {"agree": 3, "disagree": 0}, "on_each_pair's_order": {"agree": 3, "disagree": 0}}, "HISS against HSE06": {"on_each_member's_sign": {"agree": 3, "disagree": 0}, "on_each_pair's_order": {"agree": 3, "disagree": 0}, "mean_difference": -0.05, "mean_absolute_difference_as_percent_of_the_mean_size": 12.0, "mean_absolute_difference_in_changes_between_members_as_percent_of_their_mean_size": 23.3}, "r²SCAN against HSE06": {"on_each_member's_sign": {"agree": 3, "disagree": 0}, "on_each_pair's_order": {"agree": 3, "disagree": 0}, "mean_difference": 0.307, "mean_absolute_difference_as_percent_of_the_mean_size": 16.1, "mean_absolute_difference_in_changes_between_members_as_percent_of_their_mean_size": 10.0}}}]}